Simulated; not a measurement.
{"formula": "YAsSe", "space_group": "I4/mmm", "property": "electric field gradients and quadrupole couplings", "method": {"name": "r²SCAN", "program": "dft", "known_error": "In our tests on 74 crystals, 83 quadrupole couplings of various elements lay typically 10% from the measured ones, and within 25% four times in five, though small ones can be far off."}, "notes": ["The gradients are for atoms at rest. Vzz is the tensor's principal value of largest size. A coupling is the size of eQVzz/h, for the isotope's tabulated quadrupole moment Q (Stone, IAEA, INDC(NDS)-0833, 2021)."], "caution": "Some of these results are doubtful; see the notes after them.", "values": {"sites": {"Y": {"Vzz_1e21_V_per_m2": 3.07, "asymmetry": 0.0}, "As": {"Vzz_1e21_V_per_m2": -33.4, "asymmetry": 0.16, "Vzz_axis": "along c", "isotope": "75As", "quadrupole_coupling_size_MHz": 251, "highest_NQR_line_MHz": 126}, "Se": {"Vzz_1e21_V_per_m2": -3.86, "asymmetry": 0.0}}}, "structure": {"cell": {"a": 3.897, "c": 17.649}, "sites": [["Y", "4e", 0, 0, 0.1398], ["As", "4c", 0, 0.5, 0], ["Se", "4e", 0, 0, 0.3122]], "relaxed_in": "r²SCAN", "starting_structure": "a calculated one from the Alexandria database"}, "ground_state": {"method": "r²SCAN", "program": "dft", "energy_above_hull_meV_per_atom": 39, "magnetic_order": "none"}, "notes_on_the_results": {"notes": ["By Löwdin's projections, As's p orbital along the axis of Vzz holds 1.49 electrons, and the two across it 1.00 each on average. These counts move charge from anions to cations, so they compare only between sites with like neighbours, and to about 0.03 electron. In our tests such counts followed large changes of a gradient, but not always those of about 10%.", "At Y and Se, a coarser mesh of k-points may change the gradient by up to a quarter, or by 0.04 × 10²¹ V/m² where it is small.", "The remaining notes are on the crystal's structure and ground state.", "The crystal lies 39 meV per atom above another structure of this formula, one from the Materials Project in space group Pnma."]}, "run_times": {"this_property": ["r²SCAN single point with electric field gradients (6 atoms, 3,087 k-points): 15 s on 16 vCPUs (Intel Xeon).", "r²SCAN single point with electric field gradients (6 atoms, 1,600 k-points): 11 s on 4 vCPUs (AMD EPYC).", "r²SCAN single point (6 atoms, 675 k-points): 28 s on 4 vCPUs (Intel Xeon).", "Together these used 6.6 vCPU-minutes."]}}